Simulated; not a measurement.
{"formula": "TiVO4", "space_group": "Cm", "property": "refractive index and optical absorption", "method": {"name": "r²SCAN+U by independent particles, moved to HSE06's gap, without excitons, local fields, phonons or spin–orbit coupling", "program": "dft", "known_error": "We have no test on magnets, and in our tests on 54 other crystals with direct gaps over 1.2 eV, it missed the refractive index measured below the gap by 3% on average."}, "notes": ["The onsets share the error of HSE06's gap. In our tests on seven magnetic oxides of Ti or V, HSE06's gap was 0.9 to 2.2 eV wider than the measured one.", "Coordinates of k are in the reciprocal axes of the conventional cell.", "The remaining notes are on the crystal's structure and ground state.", "r²SCAN+U can choose the wrong magnetic order, or give one to a crystal that really has none.", "A U can give moments to a compound with one d electron that really has none, as it does the metal SrVO₃, and VO₂, whose ions really pair."], "caution": "Some of these results are doubtful; see the notes after them.", "values": {"refractive_index_at_long_wavelengths": 2.3, "electronic_permittivity": 5.29, "refractive_index_at_589_nm": 2.42, "refractive_index_at_589_nm_by_polarisation": {"at 6° from a": 2.28, "along b": 2.41, "nearly perpendicular to the ab plane": 2.57}, "birefringence_at_long_wavelengths": 0.243, "birefringence_at_589_nm": 0.287, "abbe_number": null, "onset_of_direct_absorption_at_1_per_μm_eV": 2.81, "onset_above_band_gap_eV": 0.31, "onset_of_direct_absorption_at_10_per_μm_eV": 2.87, "direct_absorption_at_589_nm_per_μm": 0, "efficiency_of_an_ideal_solar_cell_0.5_μm_thick_by_direct_absorption_percent": 6.1}, "structure": {"cell": {"a": 10.226, "b": 3.829, "c": 3.694, "beta": 110.49}, "sites": [["Ti", "2a", 0, 0, 0], ["V", "2a", 0.263, 0, 0.7097], ["O", "2a", 0.0526, 0, 0.5463], ["O", "2a", 0.223, 0, 0.214], ["O", "2a", 0.4612, 0, 0.9515], ["O", "2a", 0.8012, 0, 0.7953]], "relaxed_in": "r²SCAN+U (U = 1.4 eV on Ti and 1 eV on V)", "starting_structure": "a calculated one from the Materials Project"}, "ground_state": {"method": "r²SCAN+U", "program": "dft", "energy_above_hull_meV_per_atom": 25, "magnetic_order": "ferromagnetic"}, "notes_on_the_results": {"notes": ["Every transition is moved up by 1.57 eV, which makes the least direct gap 2.81 eV, as in HSE06. The band gap in HSE06 is 2.50 eV, and without phonons nothing is absorbed between the two.", "The transition across r²SCAN+U's least direct gap, at a point near k = (1, 0.27, 0), is weak: its Kane energy 2|p|²/m is 0.15 eV, as a mean over polarisations. No transition at that point up to 3.0 eV higher has a mean Kane energy of 1 eV. But absorption is strong just above that gap, so the transition across the least direct gap doesn't describe the edge.", "The polarisations' onsets lie close together: their spread, from where one reaches 1 per μm to where all do, is 0.02 eV.", "Up to 10 eV, the mean ε₂, smoothed, has peaks of 1.8 at 3.0 eV, 7.1 at 6.2 eV and 6.5 at 9.3 eV.", "The mean index rises by 0.1447 from 656 to 486 nm, for an Abbe number of 9.8, which doesn't count, since with phonons the crystal would absorb some of that light across its indirect gap.", "Sunlight (AM1.5G) offers 6.2 mA/cm² above the band gap of 2.50 eV, of which a film 500 nm thick on a mirror, with no reflection at its front, absorbs 3.0 by direct transitions. With only the radiative loss of a perfect absorber with that gap, a film's efficiency would be 6.1%. With so indirect a gap a real film also absorbs with a phonon's help, as silicon does, and could be far more efficient. That is as uncertain as the absorption near the edge.", "The shift exceeds the gap that it corrects, so the strength of the absorption near the edge is uncertain. Where that absorption is strong, the index is uncertain too, even at long wavelengths. In a magnet one shift for all transitions is crude, and those within an ion's own shell, which colour many such crystals, are missing.", "The remaining notes are on the crystal's structure and ground state.", "Another structure of this formula, one from Alexandria in space group C2/m, lies 23 meV per atom below the crystal."]}, "run_times": {"this_property": ["HSE06 single point with band energies (6 atoms, 108 k-points, bands at 5 k-points, spin-polarised): 19 s on 16 vCPUs (AMD EPYC).", "r²SCAN+U single point with independent-particle optics, 2 runs (6 atoms, 576 k-points, spin-polarised): 73 s (1 k-point for the optics, 19 empty bands) and 11 min (27 empty bands) on 4 vCPUs (AMD EPYC).", "Together these used 54 vCPU-minutes."]}}